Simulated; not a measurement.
{"formula": "Na2Hg(SO4)2", "space_group": "C2/c", "property": "electric field gradients and quadrupole couplings", "method": {"name": "r²SCAN", "program": "dft", "known_error": "These runs use's own PAW data, which differ from the ground state's."}, "notes": ["The gradients are for atoms at rest. Vzz is the tensor's principal value of largest size. A coupling is the size of eQVzz/h, for the isotope's tabulated quadrupole moment Q (Stone, IAEA, INDC(NDS)-0833, 2021). A site's number counts its element's sites in the structure's order.", "Spin–orbit coupling is left out, which can move the gradients at and beside Hg. In our tests it moved some heavy elements' by next to nothing, and Bi's in Bi₂Se₃ by over half.", "We haven't compared a gradient at Hg with measurement, so the known error doesn't cover it.", "The remaining notes are on the crystal's structure and ground state.", "The gap in r²SCAN is typically 20 to 30% too narrow, by our tests."], "caution": "Some of these results are doubtful; see the notes after them.", "structure": {"cell": {"a": 10.006, "b": 8.318, "c": 8.688, "beta": 112.84}, "sites": [["Na", "8f", 0.1368, 0.0607, 0.4422], ["Hg", "4e", 0, 0.5613, 0.25], ["S", "8f", 0.1957, 0.2834, 0.1956], ["O", "8f", 0.123, 0.1276, 0.139], ["O", "8f", 0.1522, 0.4053, 0.0622], ["O", "8f", 0.1433, 0.2321, 0.7333], ["O", "8f", 0.1567, 0.3417, 0.3368]], "relaxed_in": "r²SCAN", "starting_structure": "a guess, made by putting other elements into another crystal's structure, and relaxing or resizing it with learned potentials"}, "values": {"sites": {"Na": {"Vzz_1e21_V_per_m2": 0.62, "asymmetry": 0.87, "isotope": "23Na", "quadrupole_coupling_size_MHz": 1.56, "highest_NQR_line_MHz": 0.873}, "Hg": {"Vzz_1e21_V_per_m2": 23.0, "asymmetry": 0.45, "Vzz_axis": "along c", "isotope": "201Hg", "quadrupole_coupling_size_MHz": 215, "highest_NQR_line_MHz": 111}, "S": {"Vzz_1e21_V_per_m2": 1.11, "asymmetry": 0.98, "isotope": "33S", "quadrupole_coupling_size_MHz": 1.86, "highest_NQR_line_MHz": 1.07}, "O1": {"Vzz_1e21_V_per_m2": 13.2, "asymmetry": 0.04, "isotope": "17O", "quadrupole_coupling_size_MHz": 8.14, "highest_NQR_line_MHz": 2.44}, "O2": {"Vzz_1e21_V_per_m2": 13.2, "asymmetry": 0.04, "isotope": "17O", "quadrupole_coupling_size_MHz": 8.17, "highest_NQR_line_MHz": 2.45}, "O3": {"Vzz_1e21_V_per_m2": 13.8, "asymmetry": 0.31, "isotope": "17O", "quadrupole_coupling_size_MHz": 8.52, "highest_NQR_line_MHz": 2.51}, "O4": {"Vzz_1e21_V_per_m2": 13.1, "asymmetry": 0.43, "isotope": "17O", "quadrupole_coupling_size_MHz": 8.08, "highest_NQR_line_MHz": 2.34}}}, "ground_state": {"method": "r²SCAN", "program": "dft", "energy_above_hull_meV_per_atom": 0, "magnetic_order": "none"}, "notes_on_the_results": {"notes": ["Where the asymmetry is near 1, Vzz's sign and axis say little."]}, "run_times": {"this_property": ["r²SCAN single point with electric field gradients (26 atoms, 147 k-points): 40 s on 4 vCPUs (Intel Xeon)."]}}